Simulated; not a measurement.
{"formula": "CaMgIn", "space_group": "Pnma", "property": "electric field gradients and quadrupole couplings", "method": {"name": "r²SCAN", "program": "dft", "known_error": "In our tests on 74 crystals, 83 quadrupole couplings of various elements lay typically 10% from the measured ones, and within 25% four times in five, though small ones can be far off."}, "notes": ["The gradients are for atoms at rest. Vzz is the tensor's principal value of largest size. A coupling is the size of eQVzz/h, for the isotope's tabulated quadrupole moment Q (Stone, IAEA, INDC(NDS)-0833, 2021).", "Spin–orbit coupling is left out, which can move the gradients at and beside In. In our tests it moved some heavy elements' by next to nothing, and Bi's in Bi₂Se₃ by over half."], "caution": "Some of these results are doubtful; see the notes after them.", "structure": {"cell": {"a": 7.741, "b": 4.85, "c": 8.791}, "sites": [["Ca", "4c", 0.0117, 0.25, 0.1935], ["Mg", "4c", 0.1623, 0.25, 0.5655], ["In", "4c", 0.2761, 0.25, 0.8888]], "relaxed_in": "r²SCAN", "starting_structure": "a calculated one from the Alexandria database"}, "values": {"sites": {"Ca": {"Vzz_1e21_V_per_m2": 0.9, "asymmetry": 0.56, "isotope": "43Ca", "quadrupole_coupling_size_MHz": 0.884, "highest_NQR_line_MHz": 0.183}, "Mg": {"Vzz_1e21_V_per_m2": 0.65, "asymmetry": 0.5, "isotope": "25Mg", "quadrupole_coupling_size_MHz": 3.12, "highest_NQR_line_MHz": 0.898}, "In": {"Vzz_1e21_V_per_m2": 7.68, "asymmetry": 0.55, "Vzz_axis": "towards a neighbouring Mg", "isotope": "115In", "quadrupole_coupling_size_MHz": 143, "highest_NQR_line_MHz": 23.3}}}, "ground_state": {"method": "r²SCAN", "program": "dft", "energy_above_hull_meV_per_atom": 6, "magnetic_order": "none"}, "notes_on_the_results": {"notes": ["By Löwdin's projections, In's p orbital along the axis of Vzz holds 1.02 electrons, and the two across it 1.15 each on average. These counts move charge from anions to cations, so they compare only between sites with like neighbours, and to about 0.03 electron. In our tests an imbalance of under 0.2 electron followed the gradient poorly.", "At Ca and Mg, a coarser mesh of k-points may change the gradient by up to a quarter, or by 0.04 × 10²¹ V/m² where it is small.", "The remaining notes are on the crystal's structure and ground state.", "The crystal lies 6 meV per atom above another structure of this formula, one from OQMD in space group P-62m."]}, "run_times": {"this_property": ["r²SCAN single point with electric field gradients, 2 runs (12 atoms): 6 s (280 k-points) and 18 s (588 k-points) on 16 vCPUs.", "r²SCAN single point (12 atoms, 280 k-points): 7 s on 16 vCPUs (AMD EPYC).", "Together these used 8.3 vCPU-minutes."]}}